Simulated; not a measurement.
{"formula": "SrHfO3", "space_group": "Pnma", "property": "point defect", "of": {"defect": "Al on Hf's site"}, "method": {"name": "HSE06 supercell at one k-point, with the atoms relaxed from where r²SCAN left them after a search in PBEsol, and corrected for its size, with r²SCAN's changes of energy in a larger supercell of 200 atoms", "program": "VASP 6.6.1, with our DFT code for the band gap and the permittivities, and pydefect 0.10.1 for the correction", "known_error": "Only two deep acceptors' levels were checked, which were 0.06 and 0.13 eV deeper than measured; it binds localised holes less deeply than our study in r²SCAN, by up to 2 eV in the widest gaps; those tests had no larger supercell and no relaxation in the hybrid."}, "notes": ["Charges from +3 to −1 were calculated, in a supercell of 80 atoms whose images lie 11.5 Å apart. There, at one mean-value k-point, away from Γ, VASP relaxed 37 defect structures with PBEsol, and then, with r²SCAN, the best at each charge that the defect held. A relaxation stops, often at its first step in the second functional, once it is predicted to gain under 4 meV more in the first or 8 meV in the second, and that gain is counted. One that runs out of steps may have up to 50 meV left. The size correction (after Kumagai and Oba) uses a static permittivity of 27 to 31 by axis.", "This Al has no valence electron left to give once the defect's charge is −1, so at +1 the further holes are on the host's atoms. Only the nearest neighbours are listed, so longer bonds may be left out.", "The remaining notes are on the crystal's structure and ground state.", "The gap in r²SCAN is typically 20 to 30% too narrow, by our tests.", "With spin–orbit coupling a gap in r²SCAN is usually too narrow, so it needn't be nearer the real one than the gap without."], "caution": "Some of these results are doubtful; see the notes after them.", "values": {"host_band_gap_eV": 5.86, "stable_charges": null, "transition_levels": [{"charges": "+2/+1", "above_valence_band_eV": null, "below_conduction_band_eV": null}, {"charges": "+1/-1", "above_valence_band_eV": null, "below_conduction_band_eV": null}]}, "structure": {"cell": {"a": 5.798, "b": 8.164, "c": 5.768}, "sites": [["Sr", "4c", 0.0264, 0.25, 0.4943], ["Hf", "4a", 0, 0, 0], ["O", "4c", 0.4849, 0.25, 0.5694], ["O", "8d", 0.2176, 0.5365, 0.7175]], "relaxed_in": "r²SCAN", "starting_structure": "a calculated one from the Materials Project"}, "ground_state": {"method": "r²SCAN", "program": "our DFT code", "energy_above_hull_meV_per_atom": 0, "magnetic_order": "none"}, "notes_on_the_results": {"notes": ["VASP then relaxed the perfect cell and six of the defect's structures in HSE06, on the same lattice. The perfect cell's atoms hardly moved. The valence-band top is the perfect cell's highest level, moved by r²SCAN's step from its k-point to the true top, and the gap of 5.9 eV is HSE06's by our DFT code. These values leave out spin–orbit coupling, which narrows the ground state's gap by 0.11 eV.", "The study in r²SCAN has these doubts. The closed shell at a charge of +1 came out unstable beside a stable open one, from whose structure it wasn't started. So a lower form or spin of it may have been missed, and its energy and levels aren't settled. By this method a hole also traps itself in the perfect crystal, by 0.55 eV, so no more than the rest of its depth binds it to the defect. The hybrid started only from its structures, so a level beside a charge of +1 isn't settled here either.", "With r²SCAN, VASP also relaxed the states that are stable or nearly so in a larger supercell, of 200 atoms whose images lie 15.3 Å apart, and corrected them likewise. That changed their energies by +0.02 eV at +2, +0.01 eV at +1, −0.02 eV at 0 and −0.04 eV at −1. HSE06 wasn't run in that cell, and its energies at those charges are given the same changes.", "As the Fermi level rises through the gap, the defect's charge seems to go from +2 to +1, then −1. (+2/+1) isn't settled, and came out 0.83 eV above the valence-band top and 5.02 eV below the conduction-band bottom. (+1/−1) isn't settled, and came out 1.03 eV above the valence-band top and 4.83 eV below the conduction-band bottom. It takes more than one electron at once (negative U), and there the charge 0 lies 0.29 eV higher.", "Counting from the valence-band top, the study from r²SCAN's energies, in the same gap, has (+2/0) at 0.80 eV; (0/−1) at 1.09 eV. That study's energy at a charge of 0 isn't plain r²SCAN's, whose self-interaction tends to spread a carrier. The trapped hole's energy is taken from its orbital, as calculated in the same structure without that carrier. Not all of that study's levels are settled.", "At a charge of −1, it has 6 O at 1.99 Å, where Hf had 6 O at 2.08 Å. At a charge of +1, it has 6 O at 1.81 to 2.12 Å, where Hf had 6 O at 2.08 Å, and lies 0.3 Å off the site, and one O atom has moved 1.1 Å off its site, and two O have formed a bond of 1.51 Å. At a charge of +2, with one unpaired electron and 91% of the atoms' spin on three O, it has 5 O at 1.77 to 1.99 Å, where Hf had 6 O at 2.08 Å (of which 1 O is now 2.49 Å away), and lies 0.5 Å off the site, and one O atom has moved 1.6 Å off its site, and two O have formed a bond of 1.37 Å.", "At a charge of +3 the run of a structure that isn't among the stable ones in r²SCAN didn't finish soundly, and is left out.", "The defect's own relaxation in HSE06 gained 0.19 eV at +2, 0.04 eV at +1, 0.01 eV at 0 and 0.00 eV at −1. With self-interaction taken out, the study in r²SCAN traps a hole 1.09 eV from the valence-band top, at a charge of 0. Methods can differ by half an eV or more on such a carrier, even on one structure.", "The following capture's numbers are only for information, and aren't settled, since one of its two states isn't counted as stable. At a charge of 0 the defect can capture an electron from the conduction-band bottom, which frees 5.12 eV. The atoms then move, by 2.9 amu^½ Å in mass-weighted distance, and give 1.37 eV to phonons, so the emission peaks at 3.75 eV. Of that relaxation, 0.42 eV is the correction for the cell's size, mostly for the ions' polarisation beyond it. The motion and its forces are only those within the cell. By the forces that set off that motion, the phonons' mean energy is 55 meV, and so the Huang–Rhys factor is 25. That makes the band 0.65 eV wide at half its height in the cold, and 0.73 eV at 300 K. The two states' parabolas cross 2.6 eV up, which is the classical barrier to capture without light. Any error in HSE06's gap passes into these energies. This capture is at the level (0/−1), 0.74 eV above the valence-band top and 5.12 eV below the conduction-band bottom. That isn't among the levels above, since the state at a charge of 0 misses being stable by 0.29 eV where it comes nearest. In that state, with one unpaired electron and 66% of the atoms' spin on one O, it has 6 O at 1.90 to 2.01 Å, where Hf had 6 O at 2.08 Å.", "HSE06 often makes so wide a gap too narrow, by a few tenths of an eV or, in the widest, by over 2 eV, so levels may lie further from one edge or both than is given, and one just inside the true gap may be missed."]}, "run_times": {"this_property": ["Our DFT code, r²SCAN single point (20 atoms, 36 k-points): 7 s on 4 vCPUs (AMD EPYC 9R45).", "Our DFT code, HSE06 single point with band energies (20 atoms, 24 k-points, bands at 5 k-points): 2.0 min on 16 vCPUs (AMD EPYC).", "Our DFT code, r²SCAN single point with band energies (20 atoms, 64 k-points, bands at 4 k-points): 17 s on 4 vCPUs (AMD EPYC).", "Our DFT code, r²SCAN DFPT Γ-point phonons, permittivity and Born charges with their ground state (20 atoms, 36 k-points, further k-points of its own for the field's response): 66 s on 16 vCPUs (AMD EPYC).", "pydefect, finite-size charge corrections, 53 runs: 2 to 4 s each on 4 vCPUs, summing to 2.1 min.", "Its runs, timed or not, include those on the perfect crystal, and the semilocal search for the defect's structures."]}}